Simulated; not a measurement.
{"formula": "ScPt5Al", "space_group": "P4/mmm", "property": "optical response and colour of a metal", "method": {"name": "r²SCAN", "program": "dft", "known_error": "In our tests on 21 metals, its reflectance near 633 nm missed the measured one by 4 percentage points in the median, but by 19 to 28 in copper, TiN and AuAl₂, and in an earlier test by 38 in VN."}, "notes": ["The spectrum is that of independent particles, without local fields or spin–orbit coupling. The free electrons' damping isn't calculated, but taken as 0.1 eV. The transitions between bands are smeared by 0.1 eV, and their lifetimes, which would smooth peaks and dips, are left out.", "A reflectance is a flat surface's at normal incidence, and the colour is that of its mirror reflection in daylight. They and ε are means over polarisations. The film is free-standing and has that mean ε, and the sunlight is AM1.5G. The sphere is far smaller than the wavelength, and a value for a range is a mean over photon energy.", "The lowest plasmon is taken as the first energy at which ε₁ rises through zero with an ε₂ under 2, or under 5 if that zero is sharp. The strongest peak of energy loss can lie far higher. Over 8 eV ε₁ often grazes zero, so the plasmon can be many eV wide, and another zero could have counted. Its energy hasn't been tested against measurement."], "values": {"unscreened_plasma_energy_of_free_electrons_eV": 4.9, "least_unscreened_plasma_energy_over_polarisations_eV": 4.22, "polarisation_of_plasmon_and_onset": "across c", "lowest_plasmon_eV": 21.66, "interband_onset_eV": null, "reflectance_percent": {"450 nm": 65, "550 nm": 56, "633 nm": 56, "650 nm": 57}, "permittivity_at_633_nm": {"ε1": 4.3, "ε2": 26}, "interband_ε2": {"0.5 eV": 22, "0.75 eV": 35, "1 eV": 28, "1.25 eV": 19, "1.5 eV": 27, "2 eV": 25, "3 eV": 21, "5 eV": 8.5}, "colour_CIELAB": {"L*": 80, "a*": 0, "b*": -7, "C*": 7}, "sunlight_absorbed_by_an_opaque_piece_percent": 41, "daylight_through_a_10_nm_film_percent": 15, "width_of_hyperbolic_range_eV": 0.0, "absorption_of_a_small_sphere_in_water_um2_per_um3": {"400 to 700 nm": 9.0, "700 to 1350 nm": 4.6}, "mean_interband_ε2_from_800_to_2500_nm": 27}, "structure": {"cell": {"a": 3.962, "c": 7.144}, "sites": [["Sc", "1a", 0, 0, 0], ["Pt", "1c", 0.5, 0.5, 0], ["Pt", "4i", 0, 0.5, 0.2845], ["Al", "1d", 0.5, 0.5, 0.5]], "relaxed_in": "r²SCAN", "starting_structure": "a calculated one from the Alexandria database"}, "ground_state": {"method": "r²SCAN", "program": "dft", "energy_above_hull_meV_per_atom": 72, "magnetic_order": "none"}, "notes_on_the_results": {"notes": ["The free electrons' plasma energy is 4.90 eV (5.2 across c and 4.2 along c). The plasmon is given for light polarised across c, where the crystal conducts best. That polarisation's ε₁ first rises through zero at 1.10 eV, but with an ε₂ of 24 that is too damped to count as a plasmon. The lowest zero that is sharp, or has little loss, is the plasmon at 21.66 eV.", "Up to 8 eV, the mean ε₂ of the transitions between bands has local peaks of 35 at 0.8 eV, 30 at 1.7 eV and 32 at 2.4 eV. For light polarised across c, the ε₂ of the transitions between bands is already over 1 at 0.3 eV, the lowest energy that is looked at, so no onset is given. A clear window, in which it stays under 1 just above the plasmon, is looked for only where the plasmon lies under 5 eV.", "At 633 nm, by axis, ε is 7.7 + 24i across c and −2.6 + 30i along c. Depending on the polarisation, it reflects 53% across c and 61% along c, a contrast of 8 points.", "Between 0.5 and 5 eV, a small sphere of it in water absorbs with its most prominent peak at 1.22 eV, where its cross-section for each volume is 5.5 μm² per μm³ and ε is 3.6 + 21i for the polarisation that absorbs most. By 5 eV that cross-section has risen further, to 64. The sphere's plasmon needs ε₁ near −3.5 and a small ε₂.", "From 2.33 eV to 2.68 eV, ε₁ is negative for one polarisation and positive for another, and that is the widest of several such stretches. But to count as hyperbolic it has to be larger in size than ε₂ in both, and no such range is 0.05 eV wide. Within that stretch it comes nearest at 2.44 eV, where ε is 7.0 + 31i across c and −7.4 + 33i along c."]}, "run_times": {"this_property": ["r²SCAN single point with independent-particle optics (7 atoms, 512 k-points, 118 bands, k·p interpolation between the k-points): 2.2 min on 4 vCPUs (Intel Xeon)."]}}